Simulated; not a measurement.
{"formula": "BeS", "space_group": "F-43m", "property": "point defect", "of": {"defect": "Mg on Be's site"}, "method": {"name": "DD-RSH-CAM supercell at one k-point, with the atoms held where r²SCAN left them after a search in PBEsol, and corrected for its size", "program": "VASP 6.6.1, with our DFT code for the band gap and the permittivities, and pydefect 0.10.1 for the correction", "known_error": "This sort of defect wasn't checked systematically, but donors' levels deeper than 0.1 eV were 0.4 eV from measured ones on average, and anion vacancies' 0.2 eV."}, "notes": ["An electron that might trap itself beside it wasn't sought. Only the nearest neighbours are listed, so longer bonds may be left out.", "The remaining notes are on the crystal's structure and ground state.", "The gap in r²SCAN is typically 20 to 30% too narrow, by our tests."], "structure": {"cell": {"a": 4.869}, "sites": [["Be", "4a", 0, 0, 0], ["S", "4c", 0.25, 0.25, 0.25]], "relaxed_in": "r²SCAN", "starting_structure": "a measured one from the Crystallography Open Database"}, "values": {"host_band_gap_eV": 4.7, "stable_charges": [0], "transition_levels": []}, "ground_state": {"method": "r²SCAN", "program": "our DFT code", "energy_above_hull_meV_per_atom": 0, "magnetic_order": "none"}, "notes_on_the_results": {"notes": ["Charges from +2 to −2 were calculated, in a supercell of 54 atoms whose images lie 10.3 Å apart. There, at one mean-value k-point, away from Γ, VASP relaxed 14 defect structures with PBEsol, and then, with r²SCAN, the best at each charge that the defect held. A relaxation stops, often at its first step in the second functional, once it is predicted to gain under 4 meV more in the first or 8 meV in the second, and that gain is counted. One that runs out of steps may have up to 50 meV left. The size correction (after Kumagai and Oba) uses a static permittivity of 7.1.", "VASP then ran DD-RSH-CAM on two of the defect's structures and on the perfect cell, with the atoms held. Those are the states that were stable in r²SCAN or might become so, and the hybrid hasn't tested any other charge. The valence-band top is the perfect cell's highest level, moved by r²SCAN's step from its k-point to the true top, and the gap of 4.7 eV is DD-RSH-CAM's by our DFT code. DD-RSH-CAM's share of exact exchange falls from 100% at short range to 20% at long range, which is the inverse of the crystal's electronic permittivity, and is half way between at 0.4 Å.", "The defect is neutral at every Fermi level, with no level found in the gap. No positive state was found to be stable in the gap (though the crossing (+2/0) lies only 0.26 eV inside the valence band). No negative state was found to be stable in the gap.", "Counting from the valence-band top, the study from r²SCAN's energies, in HSE06's gap of 4.1 eV, has no level in the gap.", "At a charge of 0, it has 4 S at 2.30 Å, where Be had 4 S at 2.11 Å."]}, "run_times": {"this_property": ["Our DFT code, r²SCAN DFPT permittivity and Born charges with their ground state (2 atoms, 7×7×7 k-mesh, 8×8×8 k-mesh for the field's response in a reduced basis): 6 s on 4 vCPUs (AMD EPYC).", "Our DFT code, RPA@r²SCAN dielectric matrix at one q-point with its ground state (2 atoms, 16 k-points, 259 empty bands, 150 eV screening cutoff): 2 s on 4 vCPUs (Intel Xeon).", "Our DFT code, DD-RSH-CAM single point (2 atoms, 6×6×6 k-mesh): 4 s on 16 vCPUs (Intel Xeon).", "Our DFT code, DD-RSH-CAM's screened stand-in single point with band energies (2 atoms, 6×6×6 k-mesh, bands at 2 k-points): 8 s on 16 vCPUs (AMD EPYC).", "Our DFT code, r²SCAN single point (2 atoms, 7×7×7 k-mesh): 1 s on 4 vCPUs (Intel Xeon).", "Our DFT code, HSE06 single point with band energies (2 atoms, 6×6×6 k-mesh, bands at 2 k-points): 3 s on 16 vCPUs (AMD EPYC).", "Our DFT code, r²SCAN single point with band energies (2 atoms, 9×9×9 k-mesh, bands at 4 k-points): 2 s on 4 vCPUs (AMD EPYC).", "Our DFT code, r²SCAN DFPT Γ-point phonons, permittivity and Born charges with their ground state (2 atoms, 7×7×7 k-mesh, 8×8×8 k-mesh for the field's response in a reduced basis): 19 s on 4 vCPUs (AMD EPYC).", "pydefect, finite-size charge corrections, 17 runs: 2 to 3 s each on 4 vCPUs, summing to 43 s.", "Its runs, timed or not, include those on the perfect crystal, and the semilocal search for the defect's structures."]}}